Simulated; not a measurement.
{"formula": "Rb3La3UTe8", "space_group": "R-3m", "property": "magnetic ordering temperature, exchange couplings and magnons", "method": {"name": "r²SCAN+rVV10 fit to collinear orders' energies, with a classical Monte Carlo", "program": "The DFT code and UppASD 6.0.2", "known_error": "Our tests had too few crystals with such spins to give its error."}, "notes": ["These values belong to the calculated collinear order, which may well not be the real one, and another order would have others.", "The couplings are from the energies of collinear orders, with the relaxed crystal held. 6 runs were made, in cells of up to 30 atoms. The k-meshes have 18 to 25 points. The order's distortion, which is averaged out of the structure, is left out of these runs too. It lowers the calculated order, so the model can understate that order's stability and its ordering temperature.", "The Curie–Weiss temperature is much rougher than an ordering temperature, and can have the wrong sign where couplings compete.", "With the same couplings, quantum spins S would have mean-field and Curie–Weiss temperatures (S + 1)/S times as large as these classical ones.", "The remaining notes are on the crystal's structure and ground state.", "A partly filled 5f shell has several states in r²SCAN, and a calculation can end in one that is up to 0.1 eV per atom above the lowest, with another gap and another ranking of the magnetic orders.", "The ground state's moments on uranium are the spins alone, without the orbital moments that spin–orbit coupling brings. The real moments on uranium, and their order, may be quite different, or they may vanish.", "With moments on an open 5f shell, the gap in r²SCAN+rVV10 was typically one to two thirds of HSE06's in our tests, both without spin–orbit coupling, which may narrow them.", "With spin–orbit coupling a gap in r²SCAN+rVV10 is usually too narrow, so it needn't be nearer the real one than the gap without.", "r²SCAN+rVV10 can choose the wrong magnetic order, or give one to a crystal that really has none."], "caution": "Some of these results are doubtful; see the notes after them.", "structure": {"cell": {"a": 9.286, "c": 25.553}, "sites": [["Rb", "9d", 0.5, 0, 0.5], ["La", "9e", 0.5, 0, 0], ["U", "3a", 0, 0, 0], ["Te", "6c", 0, 0, 0.2631], ["Te", "18h", 0.1603, 0.8397, 0.0674]], "relaxed_in": "r²SCAN+rVV10", "starting_structure": "a calculated one from the Alexandria database"}, "values": {"curie_temperature_K": null}, "ground_state": {"method": "r²SCAN+rVV10", "program": "dft", "energy_above_hull_meV_per_atom": 39, "magnetic_order": "ferromagnetic", "kind_of_order_is_decided_in_this_method": false}, "notes_on_the_results": {"notes": ["Those differ slightly, which adds to the error of any difference between the runs, and can by itself fail a check.", "Because of the f moments of U, none of the figures below is given as a value.", "They are fitted to E = −Σ J e·e over pairs of unit vectors, so a positive J favours parallel spins. There are 2 couplings, out to 10.1 Å, which take in those of longer bonds. The fit misses the energies by 0.03 meV per spin, where those energies span 27 meV per spin. The spins are U 2.0 μB, by the orders' net moments. Spin–orbit coupling is left out, and the functional describes the f moments of U badly, so what follows may be far from the truth.", "The chief couplings in meV, each with the first atom's number of such neighbours: U–U +6.71 (6 at 9.29 Å), −0.02 (6 at 10.06 Å).", "All of one atom's couplings add up to: U +40.2 meV.", "Cooled in UppASD, the model ends in another collinear order, 0.10 meV per spin below this order. That gain is 0.5% of the cooled state's energy. In that state the U–U pairs at 10.06 Å that are parallel in this order have a mean cosine of −1.00.", "In a classical Monte Carlo (UppASD) the cooled state orders at 79 K, against 156 K in mean field. That state isn't the collinear order that was calculated. In one direction its order has next to no stiffness, since its layers or chains are hardly coupled or since couplings cancel, and a lone layer or chain of such spins never quite orders. So the Monte Carlo's figure is only an estimate: the temperature at which the order spreads across the finite sample that was simulated, or across one of its layers. Whether and where the real crystal orders would depend on its anisotropy and on quantum fluctuations, which are left out. The Curie–Weiss temperature is +155 K for these classical spins.", "The remaining notes are on the crystal's structure and ground state.", "A distortion to a lower symmetry shifts atoms by up to 0.02 Å, which is averaged out in the structure that is given."]}, "run_times": {"this_property": ["r²SCAN+rVV10 single point, 4 runs (30 atoms, spin-polarised): from 38 s (18 k-points) to 63 s (24 k-points) on 16 vCPUs (Intel Xeon), summing to 3.2 min.", "r²SCAN+rVV10 single point, 2 runs (30 atoms, 25 k-points, spin-polarised): 2.1 to 2.6 min each on 16 vCPUs (Intel Xeon).", "UppASD, classical Heisenberg Monte Carlo temperature scan with the model's ground state (1 spin and 6 couplings per cell, supercells of some thousands of spins): 27 s on 16 vCPUs (Intel Xeon).", "Together these used 2.2 vCPU-hours."]}}